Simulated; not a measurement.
{"formula": "NiBi", "space_group": "P6_3/mmc", "property": "orbital make-up of the electronic states", "method": {"name": "r²SCAN, with Löwdin's projections of the states", "program": "our DFT code", "known_error": "In our tests on 61 crystals, our DFT code and VASP agreed within 0.05 eV on a centre and 1 point on a share nine times in ten, but another choice of orbitals often changes a share by 10 to 60% of itself, and typically moves a centre by 0.1 eV, or by 0.3 for an early metal's d and 0.7 for a metal's p."}, "notes": ["Our DFT code projects the states on free atoms' orbitals, made orthogonal by Löwdin's method, and our own script averages over energy, so counts and shares are approximate.", "A shell's centre is the mean energy of the middle 80% of its filled states, over all its element's atoms, and its marks are the means around their 10% and 90% points. Its count includes its share of the bonds, so a formally empty shell has one too.", "Energies are from the Fermi level, and states are counted down to −12 eV, or −17 for Bi 6s and Bi 6p. A shell may have gaps between its marks, so its centre is a mean and needn't be a level. Weight in a distant band can pull a mark far out, and the centre too.", "Densities of states are of both spins, and are converged to about 5%, except beside narrow peaks and in dips. Those at the Fermi level are averaged over about 0.1 eV, so beside a steep edge they take in its tail.", "The rest of the states lies in shells that aren't named, such as most elements' outer s, or in no orbital, as between the atoms. Most metals' empty p shells aren't projected on, so their neighbours' counts and shares take in part of that weight.", "These states are calculated without spin–orbit coupling, which would split Bi 6p."], "structure": {"cell": {"a": 4.116, "c": 5.242}, "sites": [["Ni", "2a", 0, 0, 0], ["Bi", "2c", "1/3", "2/3", 0.25]], "relaxed_in": "r²SCAN", "starting_structure": "a calculated one from the Materials Project"}, "values": {"filled_shells": {"Ni 3d": {"electrons_per_atom": 8.9, "centre_eV": -1.82, "lower_mark_eV": -3.1, "upper_mark_eV": -0.8}, "Bi 6s": {"electrons_per_atom": 1.8, "centre_eV": -11.3, "lower_mark_eV": -12.8, "upper_mark_eV": -6.2}, "Bi 6p": {"electrons_per_atom": 3.3, "centre_eV": -3.6, "lower_mark_eV": -6.4, "upper_mark_eV": -1.1}}, "states_at_the_fermi_level_per_eV_per_atom": 0.63, "mean_states_per_eV_per_atom_in_ranges_from_the_fermi_level": {"−1.5 to 0 eV": 1.19, "−0.3 to 0 eV": 0.68, "0 to 0.3 eV": 0.57, "0 to 1.5 eV": 0.45}, "shares_at_the_fermi_level_percent": {"Ni 3d": 58, "Bi 6p": 31, "Bi 6s": 5, "the rest": 5}, "states_at_the_fermi_level_per_eV_per_atom_of_its_element": {"Ni 3d": 0.73, "Bi 6s": 0.068, "Bi 6p": 0.39}}, "ground_state": {"method": "r²SCAN", "program": "our DFT code", "energy_above_hull_meV_per_atom": 24, "magnetic_order": "none"}, "notes_on_the_results": {"notes": ["Within 1.5 eV of the Fermi level the density of states, per eV and atom and averaged over about 0.1 eV, is highest (2.43) at −1.15 eV. It stays above half of that from −1.98 to −0.93 eV. Within 1.5 eV of the Fermi level it is lowest (0.32) at +0.85 eV."]}, "run_times": {"this_property": ["Our DFT code, r²SCAN single point with density of states (4 atoms, 700 k-points, 4,212-point k-mesh for the density of states): 10 s on 4 vCPUs (AMD EPYC)."]}}